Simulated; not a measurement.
{"formula": "BaCaMgSb2", "space_group": "Cmc2_1", "property": "large polarons", "method": {"name": "r²SCAN+rVV10, by Fröhlich's model and Feynman's solution of it, from the band masses, the Born charges and the vibrations at Γ, with the response to a field in r²SCAN", "program": "dft", "known_error": "In our tests on six simple semiconductors and halides, the electrons' coupling lay within 20% of the value that follows from measurements in five (listed by Devreese, arXiv:cond-mat/0004497) and was half of it in CuCl (whose measured phonon we took from memory), and holes, edges of d or f bands and compounds of Pb, Bi or Po weren't tested."}, "notes": ["Spin–orbit coupling is left out. Where an edge is made of the levels of Sb, other than s levels, it can change that carrier's mass severalfold, and the other values change with the mass.", "Masses are in electron masses, at the polar phonons' energy from each band edge, and α is the Fröhlich coupling. The model leaves out short-range forces, which can trap a carrier whatever its α.", "Here k is in the reciprocal vectors of the cell that is given.", "The remaining notes are on the crystal's structure and ground state.", "Without spin–orbit coupling, a narrow gap in r²SCAN+rVV10 of a compound of Sb, Te, Hg or Tl can be too wide as well as too narrow."], "caution": "Some of these results are doubtful; see the notes after them.", "values": {"electron_frohlich_coupling": 0.817, "electron_polaron_binding_meV": 16, "electron_polaron_mass_m_e": 0.36, "hole_frohlich_coupling": 0.803, "hole_polaron_binding_meV": 16, "hole_polaron_mass_m_e": 0.37, "mean_longitudinal_polar_phonon_meV": 19}, "structure": {"cell": {"a": 4.768, "b": 18.712, "c": 7.408}, "sites": [["Ba", "4a", 0, 0.1978, 0], ["Ca", "4a", 0, 0.0208, 0.2875], ["Mg", "4a", 0, 0.4068, 0.117], ["Sb", "4a", 0, 0.1643, 0.5167], ["Sb", "4a", 0, 0.4425, 0.5036]], "relaxed_in": "r²SCAN+rVV10", "starting_structure": "a guess, made by putting other elements into another crystal's structure, and relaxing or resizing it with learned potentials"}, "ground_state": {"method": "r²SCAN+rVV10", "program": "dft", "energy_above_hull_meV_per_atom": 0, "magnetic_order": "none"}, "notes_on_the_results": {"notes": ["ε∞ is 9.14 and ε₀ is 16.6, and 1/ε∞ − 1/ε₀, as a mean over directions, is 0.0491. The longitudinal polar modes that screen most lie between 10 and 32 meV. One mean stands for them only roughly.", "Electrons, at the zone-boundary point k = (0, 1, 0): the conductivity mass is 0.30, and α uses ⟨√m⟩² = 0.37. Summed over the polar modes, α is 0.82, and with a mean phonon of 19 meV the length √(ħ/2mω) is 23.3 Å. The polaron is bound by 15.8 meV, and its mass is 0.36. With the band's anisotropy, the coupling is taken to add to the polaron's mass as α = 0.99 would in a round band. By direction and band, the masses run from about 0.14 to 0.82 or more, so one mass stands for them only roughly.", "Holes, at Γ: the conductivity mass is 0.30, and α uses ⟨√m⟩² = 0.38. Summed over the polar modes, α is 0.80, and with a mean phonon of 20 meV the length √(ħ/2mω) is 22.4 Å. The polaron is bound by 16.0 meV, and its mass is 0.37. With the band's anisotropy, the coupling is taken to add to the polaron's mass as α = 1.09 would in a round band. By direction and band, the masses run from about 0.13 to 0.99 or more, so one mass stands for them only roughly.", "With so narrow a calculated gap, ε∞ and a light band's mass can be far off, and the polarons' values with them."]}, "run_times": {"this_property": ["r²SCAN+rVV10 finite-difference Γ-point phonons with their ground state (10 atoms, 80 k-points): 1.7 min on 16 vCPUs (AMD EPYC).", "r²SCAN DFPT permittivity and Born charges with their ground state (10 atoms, 80 k-points, 270-point k-mesh for the density and further k-points of its own for the field's response): 1.8 min on 16 vCPUs (AMD EPYC).", "r²SCAN+rVV10 single point with band energies, 2 runs (10 atoms, 80 k-points, bands at 56 k-points): 14 s each on 16 vCPUs (AMD EPYC).", "Together these used 62 vCPU-minutes."]}}